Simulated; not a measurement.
{"formula": "BaCu2Ge3O9·H2O", "space_group": "Cmcm", "property": "electronic permittivity and Born charges", "method": {"name": "HSE06 perturbation theory, with the ions held, on the structure from r²SCAN, in its magnetic order", "program": "dft", "known_error": "In our tests of HSE06 on 15 magnetic insulators, beside four in which it gave no value or didn't finish, the electronic permittivity was typically 6% from the measured one, and no crystal's mean error was much over 10%, except in two compounds of Eu, whose values were 20 and 51% too high, but no tested crystal was molecular or hydrogen-bonded."}, "notes": ["The indices and the reflectance, at normal incidence, hold well below the gap and above the vibrations, and the polarisability is by Clausius and Mossotti's relation. A single permittivity is a mean over directions, and the single index and the reflectance follow from the mean electronic permittivity. The principal indices are listed lowest first, and the birefringence is their spread.", "Tensors have x along a and y in the plane of a and b, and a Born tensor is that of the atom at its site's listed position, with a row for each direction of the field. An element's sites are numbered in the structure's order.", "The structure's stability wasn't tested in HSE06.", "The remaining notes are on the crystal's structure and ground state.", "A non-collinear magnetic order, of which none was calculated, may be lower.", "r²SCAN can choose the wrong magnetic order, or give one to a crystal that really has none."], "caution": "Some of these results are doubtful; see the notes after them.", "values": {"electronic_permittivity": 3.34, "refractive_index": 1.83, "principal_refractive_indices": [1.794, 1.831, 1.856], "birefringence": 0.063, "reflectance_below_the_gap": 0.086, "electronic_polarisability_Å3_per_formula_unit": 22.0, "electronic_permittivity_tensor": [[3.45, 0, 0], [0, 3.35, 0], [0, 0, 3.22]], "born_charges_e": [{"site": "Ba", "mean": 2.74, "tensor": [[2.4, 0, 0], [0, 2.59, 0], [0, 0, 3.23]]}, {"site": "Cu", "mean": 1.91, "tensor": [[2.31, 0.15, -0.15], [0.08, 2.07, 0.34], [-0.32, 0.2, 1.33]]}, {"site": "Ge1", "mean": 4.05, "tensor": [[4.62, 0, 0], [0, 4.07, -0.76], [0, 0.55, 3.46]]}, {"site": "Ge2", "mean": 3.48, "tensor": [[3.46, 0, 0], [0, 3.23, -0.03], [0, -0.16, 3.75]]}, {"site": "O1", "mean": -2.13, "tensor": [[-1.21, 0, 0], [0, -1.39, 0], [0, 0, -3.8]]}, {"site": "O2", "mean": -1.23, "tensor": [[-1.27, 0, 0], [0, -0.79, 0], [0, 0, -1.62]]}, {"site": "O3", "mean": -1.84, "tensor": [[-1.93, 0, 0], [0, -2.14, -0.22], [0, 0, -1.46]]}, {"site": "O4", "mean": -1.83, "tensor": [[-1.63, 0, 0], [0, -2.16, -0.3], [0, -0.38, -1.7]]}, {"site": "O5", "mean": -2.02, "tensor": [[-2.43, 0.26, -0.48], [0.33, -1.78, 0.06], [-0.47, -0.06, -1.85]]}, {"site": "H", "mean": 0.62, "tensor": [[0.39, 0, 0], [0, 0.31, 0.25], [0, 0.28, 1.14]]}]}, "structure": {"cell": {"a": 5.59, "b": 11.025, "c": 13.626}, "sites": [["Ba", "4c", 0, 0.1681, 0.25], ["Cu", "8d", 0.25, 0.25, 0], ["Ge", "4a", 0, 0, 0], ["Ge", "8f", 0, 0.4708, 0.1229], ["O", "4c", 0, 0.4458, 0.25], ["O", "4c", 0, 0.7588, 0.25], ["O", "8f", 0, 0.1523, 0.556], ["O", "8f", 0, 0.3187, 0.0845], ["O", "16h", 0.2418, 0.0531, 0.0934], ["H", "8f", 0, 0.1903, 0.6906]], "relaxed_in": "r²SCAN", "starting_structure": "a calculated one from the Materials Project"}, "ground_state": {"method": "r²SCAN", "program": "dft", "energy_above_hull_meV_per_atom": 0, "magnetic_order": "ferromagnetic", "kind_of_order_is_decided_in_this_method": false}, "notes_on_the_results": {"notes": ["Where the gap without exact exchange is narrow or closed, as it is here, HSE06's electronic permittivity can be far off.", "The remaining notes are on the crystal's structure and ground state.", "The magnetic order is undecided, since the lowest states are too close to rank with confidence.", "Without a U, the gap in r²SCAN of a compound with moments on an open d shell can be several times too narrow."]}, "run_times": {"this_property": ["HSE06 single point (36 atoms, 12 k-points, spin-polarised): 50 s on 16 vCPUs (Intel Xeon).", "HSE06 DFPT permittivity and Born charges with their ground state (36 atoms, 12 k-points, further k-points of its own for the field's response, spin-polarised): 13 min on 32 vCPUs (Intel Xeon).", "Together these used 7.2 vCPU-hours."]}}